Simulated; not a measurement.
{"formula": "Tb3Si2S8I", "space_group": "C2/c", "property": "band gap under pressure", "method": {"name": "r²SCAN, from cells of slightly less and more volume with the shape and atoms relaxed, at 0 K", "program": "our DFT code", "known_error": "In our tests of r²SCAN on nine mostly stiff crystals without moments, the gap's dE/d ln V was on average 1.0 eV from the measured one and its dE/dP 7 meV per GPa, though a soft crystal's error per GPa can be many times that; none of those tests used our PAW files with 4f in the core."}, "notes": ["With 4f held in the core, the band edges are those of the other electrons, and the real crystal may have a 4f level between them.", "The slopes leave out spin–orbit coupling, which can change them.", "The remaining notes are on the crystal's structure and ground state.", "Tb is calculated as trivalent, with its 4f electrons held in the core, so their moment and levels are left out. Its PAW file is pslibrary's, regenerated with an added f projector that was set by agreement with VASP.", "The gap in r²SCAN is usually too narrow, but the 4f levels that are left out, above all Pr's and Tb's, can really lie inside a wide gap, and make the real one narrower still.", "With spin–orbit coupling a gap in r²SCAN is usually too narrow, so it needn't be nearer the real one than the gap without.", "The ground state's values with spin–orbit coupling are our DFT code's without it, plus the changes that VASP finds in r²SCAN, since our DFT code can't add it with our PAW files that hold 4f electrons in the core."], "caution": "Some of these results are doubtful; see the notes after them.", "structure": {"cell": {"a": 15.743, "b": 7.649, "c": 10.665, "beta": 99.41}, "sites": [["Tb", "4e", 0, 0.1143, 0.25], ["Tb", "8f", 0.2014, 0.3745, 0.6802], ["Si", "8f", 0.158, 0.0383, 0.0241], ["S", "8f", 0.0682, 0.1641, 0.5319], ["S", "8f", 0.1432, 0.2514, 0.1442], ["S", "8f", 0.147, 0.0982, 0.829], ["S", "8f", 0.2178, 0.4332, 0.4131], ["I", "4e", 0, 0.5199, 0.25]], "relaxed_in": "r²SCAN", "starting_structure": "a measured one from the Crystallography Open Database"}, "values": {"gap_slope_with_pressure_meV_per_GPa": -8.9, "gap_slope_with_log_volume_eV": 0.52, "least_direct_gap_slope_with_log_volume_eV": 0.52, "hydrostatic_bulk_modulus_GPa": 58.6}, "ground_state": {"method": "r²SCAN", "program": "our DFT code", "energy_above_hull_meV_per_atom": 13, "band_gap_eV": 2.85, "band_gap_with_spin_orbit_eV": 2.75, "magnetic_order_without_4f_moments": "none"}, "notes_on_the_results": {"notes": ["With 2% less and more volume (steps of 0.02 in ln V), and the shape and atoms relaxed, the pressure changes by +1.23 and −1.11 GPa, which is a bulk modulus of 58.6 GPa. Each 1% of volume changes a by 0.41%, b by 0.35% and c by 0.25%, and the angles too.", "The r²SCAN gap changes by −12 meV when squeezed and by +9 meV when stretched, so dE/d ln V is 0.52 eV and dE/dP is −8.9 meV per GPa.", "The gap stays direct, so the least direct gap has nearly the same slope.", "A slope of under 1 eV in the volume is within the method's error, so even its sign is unsure.", "The remaining notes are on the crystal's structure and ground state.", "The ground state's band edges weren't searched for again with spin–orbit coupling, so its gap with that may be too wide."]}, "run_times": {"this_property": ["Our DFT code, r²SCAN relaxation in a fixed cell, 7 runs (28 atoms, 72 k-points): from 19 s (1 step) to 56 s (6 steps) on 16 vCPUs (AMD EPYC), summing to 4.9 min.", "Our DFT code, r²SCAN single point with band energies, 3 runs (28 atoms, 18 k-points, bands at 30 k-points): 14 to 15 s each on 16 vCPUs (AMD EPYC), summing to 44 s.", "Together these used 90 vCPU-minutes."]}}